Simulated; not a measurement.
{"formula": "YPdBi", "space_group": "F-43m", "property": "doping limits", "method": {"name": "r²SCAN supercells of the charged native defects, at one k-point, corrected for their size, and set against HSE06's band edges", "program": "VASP 6.6.1, with our DFT code for the band edges and the permittivity, and pydefect 0.10.1 for the correction", "known_error": "Where two crystals' limits differed by 0.75 eV or more, the one with the lower value had reached the higher measured carrier density in 26 of 26 p-type pairs, mostly against three oxides, and 36 of 47 n-type ones, and in wide gaps the limits can be too hopeful by 0.7 eV or more."}, "notes": ["A limit is the Fermi level at which the first of these native defects costs nothing, and says nothing of whether a dopant dissolves or is shallow.", "The remaining notes are on the crystal's structure and ground state.", "The ground state's two gaps alone don't show whether spin–orbit coupling has inverted the bands.", "Without spin–orbit coupling, the gap in r²SCAN of a compound of Pb, Bi or Po can be far wider than the real one, as it is in PbTe and Bi₂Te₃.", "With spin–orbit coupling a gap in r²SCAN is usually too narrow, unless the bands are inverted, so it needn't be nearer the real one than the gap without."], "values": {"host_band_gap_eV": 0.3, "p_type_limit_above_valence_band_eV": -1.57, "n_type_limit_below_conduction_band_eV": -0.61, "growth_for_these_limits": "the best for each doping"}, "structure": {"cell": {"a": 6.686}, "sites": [["Y", "4a", 0, 0, 0], ["Pd", "4c", 0.25, 0.25, 0.25], ["Bi", "4b", 0.5, 0.5, 0.5]], "relaxed_in": "r²SCAN", "starting_structure": "a calculated one from the Materials Project"}, "ground_state": {"method": "r²SCAN", "program": "our DFT code", "energy_above_hull_meV_per_atom": 0, "magnetic_order": "none"}, "notes_on_the_results": {"notes": ["The limits are from vacancies of Y, Pd and Bi; interstitial Y, Pd and Bi; the antisites Y on Pd, Y on Bi, Pd on Y, Pd on Bi, Bi on Y and Bi on Pd. Net charges are in brackets, with any spin. The elements' usual charges are no guide here, so each is taken with its electrons paired at growing charges of both signs, up to one that is too great for it, and beyond 4 only as far as its ions' full charges lead. One that involves only Y keeps its usual charge, though. Unpaired electrons are tried where one of those states has a level for them. A listed state needn't be the defect's stable one anywhere in the gap, and at a high charge may include carriers that the host traps beside it. A defect that rebuilds its bonds in a way that wasn't calculated may cost less, which would make a limit too hopeful. The supercell has 48 atoms, and its images lie 11.6 Å apart. There, at one mean-value k-point, away from Γ, VASP relaxed 112 defect structures with PBEsol, and then, with r²SCAN, each defect's best at each charge that it held. A relaxation stops, often at its first step in the second functional, once it is predicted to gain under 4 meV more in the first or 8 meV in the second, and that gain is counted. One that runs out of steps may have up to 50 meV left. The size correction (after Kumagai and Oba) uses a static permittivity of 19.9, from our DFT code's perturbation theory with r²SCAN. That functional gives this crystal a direct gap of only 0.18 eV, so the permittivity is a rough one, from a coarse k-mesh that avoids the points of high symmetry.", "Aligned by the mean electrostatic potential, HSE06's valence-band top lies 0.10 eV below r²SCAN's, and its conduction-band bottom 0.04 eV above r²SCAN's, whose gap is 0.17 eV with the supercell's settings. These values leave out spin–orbit coupling, which narrows the ground state's gap by 0.12 eV. The chemical potentials are bounded by the crystal's competing phases, calculated in our DFT code with r²SCAN at 0 K. Any lower form of its own formula is ignored.", "p-type limit: −1.57 eV, counted from the valence-band top into the gap, and so inside the band. Only with the Fermi level there would interstitial Y (3+) and Bi on Pd (4+, spin 1/2) cost nothing. This is in the growth that favours p-type doping most, with chemical potentials, counted from the elements at 0 K, of −2.56 eV for Y, −0.32 eV for Pd and −0.27 eV for Bi, in equilibrium with solid PdBi from the Materials Project and solid YPd₃ from the Materials Project.", "In that growth, with the Fermi level at the valence-band top, the formation energies, in the order in which the donors would pin it, are 4.72 eV for interstitial Y (3+), 6.31 eV for Bi on Pd (4+, spin 1/2), 4.89 eV for interstitial Bi (3+), 5.42 eV for Bi on Pd (3+), 7.34 eV for Y on Bi (4+), 6.60 eV for Y on Bi (3+, spin 1/2), 4.55 eV for the Bi vacancy (2+, spin 1/2), 4.62 eV for interstitial Bi (2+, spin 1/2), 2.45 eV for Pd on Y (+), 4.99 eV for Bi on Pd (2+, spin 1/2), 2.51 eV for Pd on Bi (+), 7.68 eV for Y on Pd (3+), 5.71 eV for Y on Bi (2+), 7.30 eV for Y on Pd (2+, spin 1/2), 3.88 eV for the Bi vacancy (+), 4.48 eV for interstitial Bi (+), 4.84 eV for Bi on Pd (+), 5.43 eV for Y on Bi (+, spin 1/2) and 7.14 eV for Y on Pd (+, spin 1). Where a defect costs more at a greater charge, by these energies it never takes that charge with the Fermi level in the gap. Interstitial Y (3+) has 4 Bi at 2.98 Å, 4 Y at 3.12 Å and 6 Pd at 3.28 Å.", "n-type limit: −0.61 eV, counted from the conduction-band bottom into the gap, and so inside the band. Only with the Fermi level there would the Y vacancy (3−) and Pd on Bi (4−, spin 1/2) cost nothing. This is in the growth that favours n-type doping most, with chemical potentials, counted from the elements at 0 K, of −1.13 eV for Y, −0.90 eV for Pd and −1.12 eV for Bi, in equilibrium with solid YBi from the Materials Project.", "In that growth, with the Fermi level at the conduction-band bottom, the formation energies, in the order in which the acceptors would pin it, are 1.84 eV for the Y vacancy (3−), 2.46 eV for Pd on Bi (4−, spin 1/2), 2.03 eV for Pd on Bi (3−, spin 1), 1.83 eV for Pd on Bi (2−, spin 3/2), 2.82 eV for Pd on Y (3−), 2.92 eV for Y on Bi (2−), 3.03 eV for Pd on Y (2−, spin 1/2), 1.86 eV for Pd on Bi (−), 2.89 eV for Y on Bi (−, spin 1/2), 3.13 eV for the Bi vacancy (−), 3.42 eV for Pd on Y (−), 4.84 eV for Bi on Pd (−), 5.27 eV for Y on Pd (−) and 5.53 eV for interstitial Bi (−). Where a defect costs more at a greater charge, by these energies it never takes that charge with the Fermi level in the gap. Around the Y vacancy (3−), its 4 nearest Pd (at first 2.90 Å away) move about 0.1 Å outwards, and its 6 nearest Bi (at first 3.34 Å away) move about 0.1 Å inwards.", "The Pd vacancy (2+), the Pd vacancy (+), the Bi vacancy (3+), interstitial Pd (2+), interstitial Pd (+), Y on Bi (6+), Y on Bi (5+), Pd on Y (3+), Pd on Y (2+), Pd on Bi (3+), Pd on Bi (2+), Bi on Y (2+) and Bi on Y (+) are left out, since each doesn't hold that charge here, and takes electrons from the valence band or from distant atoms. The Pd vacancy (2−), the Pd vacancy (−), the Bi vacancy (3−), the Bi vacancy (2−), interstitial Pd (2−), interstitial Pd (−), interstitial Bi (3−), interstitial Bi (2−), Y on Pd (3−), Y on Pd (2−), Y on Bi (4−), Y on Bi (3−), Bi on Y (2−), Bi on Y (−), Bi on Pd (3−) and Bi on Pd (2−) are left out, since each doesn't hold that charge here, and gives electrons to the conduction band or to distant atoms. Whether a defect holds a charge was tested only in PBEsol or r²SCAN, so a state that is left out might be held with the Fermi level between r²SCAN's band edge and HSE06's. The p-type limit lies beyond r²SCAN's own band edge, so such a state could pin the Fermi level sooner. A hole or an electron in a wide orbital that is made of a band's own states is taken to move with that band's edge from r²SCAN to HSE06. The formation energies above include that change, which is 0.10 eV for the Bi vacancy (2+, spin 1/2), 0.08 eV for interstitial Bi (+), 0.04 eV for interstitial Bi (2+, spin 1/2), 0.04 eV for Y on Pd (+, spin 1), 0.20 eV for Y on Bi (4+), 0.30 eV for Y on Bi (3+, spin 1/2), 0.40 eV for Pd on Y (+), 0.08 eV for Bi on Pd (+), 0.20 eV for Bi on Pd (4+, spin 1/2), 0.08 eV for the Bi vacancy (−), 0.08 eV for Y on Pd (−), 0.16 eV for Y on Bi (2−), 0.08 eV for Y on Bi (−, spin 1/2), 0.20 eV for Pd on Y (−), 0.10 eV for Pd on Y (2−, spin 1/2), 0.08 eV for Pd on Bi (3−, spin 1), 0.08 eV for Pd on Bi (2−, spin 3/2) and 0.12 eV for Pd on Bi (4−, spin 1/2). Far inside a band, a charge state that wasn't calculated can form first. So may one that the defect doesn't hold at the band's edge. Such a limit can therefore be too hopeful, by up to about 1 eV."]}, "run_times": {"this_property": ["Our DFT code, r²SCAN single point (3 atoms, 5×5×5 k-mesh): 5 s on 4 vCPUs (AMD EPYC).", "Our DFT code, HSE06 single point with band energies, 4 runs (3 atoms, 6×6×6 k-mesh): from 14 s (bands at 1 k-point) to 19 s (bands at 2 k-points) on 16 vCPUs (AMD EPYC), summing to 68 s.", "Our DFT code, r²SCAN single point with band energies (3 atoms, 6×6×6 k-mesh, bands at 4 k-points): 6 s on 4 vCPUs (AMD EPYC).", "Our DFT code, r²SCAN DFPT permittivity and Born charges with their ground state (3 atoms, 5×5×5 k-mesh): 35 s on 4 vCPUs (AMD EPYC).", "Our DFT code, r²SCAN DFPT Γ-point phonons with their ground state (3 atoms, 5×5×5 k-mesh): 47 s on 4 vCPUs (AMD EPYC).", "pydefect, finite-size charge corrections, 154 runs: 1 to 3 s each on 4 vCPUs, summing to 5.4 min.", "Its runs, timed or not, include those on the perfect crystal, and any on an element, but not those behind its hull of competing phases."]}}